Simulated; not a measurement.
{"molecule": "SnCl2(NMe3)", "what": "The cross section and rate for the ionisation of dichloro(trimethylamine)tin by electrons, with its polarisability, in the gas", "formula": "C3H9Cl2NSn", "ligands": {"NMe3": "trimethylamine"}, "about": "Each species is calculated as one molecule in vacuum, in its lowest form found. Molecules are chosen to fill series, and some have never been made.", "series": ["The ions of MCl2(NMe3), in the gas", "The ions of SnCl2L (L neutral), in the gas"], "method": {"structure": "The lowest form found of the neutral, a singlet, from starts that the learned potential OrbMol-v2 proposed. It was relaxed in ωB97X-D3(BJ), in PySCF.", "cross_section": "The binary-encounter-Bethe (BEB) model of Kim and Rudd (Phys. Rev. A 50, 3954), a formula with no fitted constant, on the binding and kinetic energies of Hartree–Fock orbitals from PySCF 2.15.1. Those are in def2-TZVP. The level with the largest share (92%) of the orbital that ωB97X-D3(BJ)'s ion lacks is moved to ωB97M-V's vertical ionisation energy, as is any that lies above that, and the others keep Hartree–Fock's energies, which are often too deep. The rates depend strongly on those levels, so they're rougher than the peak. It's the total over all the ions that a collision gives, but leaves out excitation followed by autoionisation. Orbitals of like energies are listed together. Atoms beyond Ne have that basis uncontracted, and SBKJC core potentials, after Huo and Kim (Chem. Phys. Lett. 319, 576). Ionisation from those cores is left out.", "on_G₀W₀'s_levels": "The same sum, on ωB97X-D3(BJ)'s orbitals in that basis, with their binding energies from PySCF's G₀W₀ (density-fitted, by analytic continuation), and with no level moved. Each estimates a band of the photoelectron spectrum, without spin–orbit coupling, though beyond about 20 eV a real band often breaks up into satellites. Levels that DFT puts deeper than 40 eV only keep DFT's energies, and are marked so. A level's make-up is Löwdin's, in the free atoms' orbitals.", "dipole_and_polarisability": "ωB97M-V without its VV10 term, in PySCF, with all electrons in x2c-TZVPPall and diffuse functions. The polarisability is the electronic part alone, from the dipole in small static fields."}, "checks_against_measurements": ["On 13 measured peak cross sections of main-group molecules (etchants, CO2 and halides of Si, Ga, Ge and Sn), BEB on Hartree–Fock's levels is off by a mean of 1.54 Å² (20.6%), and it misses the limits that were set beforehand (20% in values, 50% in their differences, and 85% of those with the right sign). Its mean signed error is -9.8%, and its largest is 3.71 Å². Its differences between related molecules are 38% off, and 10 of the 11 that are clearly not zero have the right sign. On those 13, BEB on G₀W₀'s levels is off by 22.7%, and misses the limits too. On 7 more (alcohols, oxides of nitrogen and C2H2), which are too few to judge, the two are off by 12.5% and 20.6%, or 16.1% and 19.5% with a rough value for SiMe4.", "The rates, and the cross sections away from the peak, aren't checked.", "On 240 measured photoelectron bands up to 20 eV, of 50 small closed-shell molecules with no metal (matched in order), G₀W₀ is off by a mean of 0.24 eV (1.6%) and at most 1.0 eV, which passes the limit of 3% that was set beforehand. On 58 measured first bands of closed shells, many with heavy atoms, G₀W₀ is off by a mean of 0.15 eV (1.3%) and at most 0.5 eV, which passes the limit of 3% that was set beforehand. Radicals' aren't checked.", "On 16 measured polarisabilities (of hydrides, halides, three metallocenes and OsO4), ωB97M-V is off by a mean of 0.31 Å³ (3.6%), which passes the limit of 6% that was set beforehand, as do its trends. It had no case like this one, so this counts as unchecked."], "vertical_ionisation_energy_eV": {"ωB97M-V": 8.82, "PBE0-D3(BJ)": 8.65, "r²SCAN-D4": 8.57, "B2GP-PLYP-D3(BJ)": 8.81, "CCSD(T)": 8.88}, "Hartree–Fock_orbitals_[binding_eV,kinetic_eV,electrons]": [[9.0, 17.5, 2, "moved to the ionisation energy"], [11.3, 23.7, 2], [11.6, 23.4, 2], [11.7, 27.9, 2], [12.1, 21.7, 2], [12.5, 30.4, 2], [12.8, 21.3, 2], [14.9, 34.7, 4], [15.2, 30.2, 2], [15.9, 16.9, 2], [16.1, 27.8, 4], [18.4, 31.2, 4], [19.5, 25.4, 2], [23.3, 38.1, 2], [27.1, 36.7, 4], [28.2, 14.3, 4], [35.1, 46.4, 2], [307.1, 435.9, 6], [425.5, 602.0, 2]], "BEB_cross_section_Å²": {"10 eV": 0.299, "12 eV": 0.951, "15 eV": 3.25, "20 eV": 7.79, "30 eV": 14.2, "50 eV": 19.4, "70 eV": 20.2, "100 eV": 19.4, "200 eV": 15.1, "500 eV": 8.67, "1000 eV": 5.21}, "its_peak": {"eV": 70, "Å²": 20.2}, "BEB_rate_coefficient_for_Maxwellian_electrons_m³_per_s": {"kT = 2 eV": {"value": 6e-16, "with_the_methods'_highest_and_lowest_ionisation_energies": [5.9e-16, 6.7e-16]}, "kT = 3 eV": {"value": 4.6e-15, "with_the_methods'_highest_and_lowest_ionisation_energies": [4.5e-15, 4.8e-15]}, "kT = 5 eV": {"value": 2.9e-14, "with_the_methods'_highest_and_lowest_ionisation_energies": [2.8e-14, 2.9e-14]}, "kT = 10 eV": {"value": 1.4e-13, "with_the_methods'_highest_and_lowest_ionisation_energies": [1.4e-13, 1.5e-13]}}, "on_G₀W₀'s_levels": {"G₀W₀_levels_[binding_eV,kinetic_eV,electrons,make-up]": [[8.9, 19.7, 2, "35% Cl 3p, 31% Sn 5s"], [10.5, 24.0, 2, "99% Cl 3p"], [10.7, 23.6, 2, "97% Cl 3p"], [10.8, 29.3, 2, "71% Cl 3p"], [11.2, 21.7, 2, "82% Cl 3p"], [11.5, 29.3, 2, "43% Cl 3p, 24% N 2p"], [12.0, 21.4, 2, "85% Cl 3p"], [14.0, 34.4, 4, "52% C 2p, 30% H 1s"], [14.3, 31.9, 2, "56% C 2p, 37% H 1s"], [14.8, 16.8, 2, "39% Sn 5s, 36% Cl 3p"], [15.2, 28.4, 4, "60% C 2p, 34% H 1s"], [17.1, 32.2, 4, "48% C 2p, 23% H 1s"], [17.7, 24.8, 2, "39% C 2p, 27% N 2p"], [20.9, 38.9, 2, "35% H 1s, 24% C 2s"], [23.5, 16.2, 2, "84% Cl 3s"], [23.8, 13.7, 2, "84% Cl 3s"], [23.9, 37.2, 4, "44% C 2s, 28% H 1s"], [30.0, 47.1, 2, "44% N 2s, 24% C 2s"], [281.0, 435.5, 6, "99% C 1s", "DFT's"], [394.3, 601.5, 2, "100% N 1s", "DFT's"]], "BEB_cross_section_Å²": {"10 eV": 0.255, "12 eV": 1.38, "15 eV": 4.23, "20 eV": 9.53, "30 eV": 16.7, "50 eV": 22.1, "70 eV": 22.8, "100 eV": 21.7, "200 eV": 16.7, "500 eV": 9.51, "1000 eV": 5.7}, "its_peak": {"eV": 67, "Å²": 22.8}, "BEB_rate_coefficient_for_Maxwellian_electrons_m³_per_s": {"kT = 2 eV": 7.5e-16, "kT = 3 eV": 5.7e-15, "kT = 5 eV": 3.5e-14, "kT = 10 eV": 1.7e-13}, "agreement": "Its first level, at 8.90 eV, is 1% above ωB97M-V's vertical ionisation energy. Its peak is 13% above that on Hartree–Fock's levels, and its rate at kT = 3 eV is 25% above theirs."}, "in_ωB97M-V": {"dipole_moment_D": 6.12, "mean_polarisability_Å³": 17.7}, "atoms_in_ωB97X-D3(BJ)_Å": "Sn 0.000 0.000 0.000; Cl 1.911 0.242 -1.431; Cl 1.046 -1.264 1.751; C -0.980 -1.651 -2.442; N -0.500 -2.034 -1.104; C 0.650 -2.948 -1.212; C -1.579 -2.654 -0.318; H -0.163 -1.163 -2.991; H -1.818 -0.944 -2.346; H -1.324 -2.538 -3.004; H 0.352 -3.873 -1.736; H 1.456 -2.449 -1.765; H 1.013 -3.190 -0.205; H -1.941 -3.576 -0.806; H -2.419 -1.949 -0.223; H -1.201 -2.895 0.685", "run_times": ["ωB97X-D3(BJ) relaxations of a neutral species, with its vibrations, and its single points in four functionals and with spin–orbit coupling, and its ions at that structure, its Hartree–Fock orbitals and its dipole in small fields, in PySCF (16 atoms): 587 s on 8 vCPUs (AMD EPYC).", "ωB97X-D3(BJ) single points of a neutral and its cation, with the neutral's Hartree–Fock orbitals and G0W0 levels, in PySCF (16 atoms): 139 s on 8 vCPUs (Intel Xeon)."]}